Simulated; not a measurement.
{"formula": "TiSnO3", "space_group": "P4mm", "property": "surface energy and band edges", "of": {"face": "(0 0 1)", "terminations": ["half a plane of Sn, with O at 0.93 Å beneath it as cut", "half a plane of Sn, with 2 O at 1.36 Å beneath it as cut"]}, "method": {"name": "r²SCAN on a slab", "program": "dft"}, "notes": ["The cut leaves half of one plane on each side, and a face that ends in a whole plane can have very different values.", "The cut breaks 13.8 Sn–O (2.34 Å) bonds per nm², besides 13.8 Sn–O (2.85 Å) contacts, for the two new faces together.", "The slab's two sides differ, so its energy and stress are their means, and any pair of numbers is in the order of the terminations.", "The slab is bare and stoichiometric. A learned potential (PET-OMat) chose its cut.", "The values leave out spin–orbit coupling.", "The remaining notes are on the crystal's structure and ground state.", "The gap in r²SCAN is typically 20 to 30% too narrow, by our tests."], "caution": "Some of these results are doubtful; see the notes after them.", "structure": {"cell": {"a": 3.805, "c": 4.579}, "sites": [["Ti", "1a", 0, 0, 0], ["Sn", "1b", 0.5, 0.5, 0.4241], ["O", "1a", 0, 0, 0.6272], ["O", "2c", 0.5, 0, 0.1272]], "relaxed_in": "r²SCAN", "starting_structure": "a calculated one from the Alexandria database", "slab": {"atoms": 50, "thickness_A": 22.9, "surface_cell": {"a": 3.81, "b": 7.61, "gamma": 90.0}}}, "values": {"mean_surface_energy_J_per_m2": null, "ionisation_energy_eV": null, "electron_affinity_eV": null}, "ground_state": {"method": "r²SCAN", "program": "dft", "energy_above_hull_meV_per_atom": 94, "magnetic_order": "none"}, "notes_on_the_results": {"notes": ["As cut, the slab has an electric field inside, from a polar cut or from charge that passes between its sides, and it wasn't relaxed. Another termination of this face needn't have one. Such a field tilts a slab's levels, and makes its energy depend on its thickness. So its figures are unreliable, and none is given as a value.", "The remaining notes are on the crystal's structure and ground state.", "Another structure of this formula, one from the Materials Project in space group R-3, lies 83 meV per atom below the crystal."], "on_the_method": {"known_error": "None applies, since it gives no value."}}, "run_times": {"this_property": ["The learned potential PET-OMat, first guess at the structure, which DFT may not use (5 atoms): 10 s on 4 vCPUs (AMD EPYC).", "The learned potential PET-OMat, screening and relaxations of candidate slabs, 4 runs (at most 128 atoms): from 63 s (1 face) to 7.0 min (12 faces) on 16 vCPUs, summing to 12 min.", "r²SCAN single point, 12 runs: from 9 s (10 atoms, 1,800 k-points) to 60 s (50 atoms, 120 k-points, cell with vacuum) on 16 vCPUs, summing to 6.3 min.", "r²SCAN single point, 9 runs: from 6 s (5 atoms, 210 k-points) to 1.7 min (60 atoms, 6 k-points, cell with vacuum) on 4 vCPUs (Intel Xeon), summing to 4.5 min.", "r²SCAN relaxation in a fixed cell, 8 runs (cell with vacuum): from 22 s (20 atoms, 20 k-points, 7 steps) to 2.3 min (100 atoms, 4 k-points, 9 steps) on 16 vCPUs, summing to 7.9 min.", "r²SCAN single point with band energies, 4 runs (cell with vacuum): from 32 s (30 atoms, 30 k-points, bands at 33 k-points) to 1.8 min (60 atoms, 18 k-points, bands at 21 k-points) on 16 vCPUs, summing to 4.8 min.", "r²SCAN single point with band energies, 2 runs (5 atoms, bands at 1 k-point): 5 s (216 k-points) and 5 s (108 k-points) on 4 vCPUs (Intel Xeon).", "HSE06 single point with band energies (5 atoms, 216 k-points, bands at 1 k-point): 8 s on 16 vCPUs (Intel Xeon).", "HSE06 single point, 4 runs (cell with vacuum): from 20 s (20 atoms, 12 k-points) to 3.0 min (60 atoms, 6 k-points) on 16 vCPUs, summing to 6.1 min.", "Together these used 10 vCPU-hours.", "These runs were for 5 cuts of its faces together."]}}